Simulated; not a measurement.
{"formula": "C11H9F3N4O2", "space_group": "P-1", "property": "spin–orbit splittings at the band edges", "method": {"name": "r²SCAN with spin–orbit coupling", "program": "dft", "known_error": "In our tests on 11 semiconductors with no atom heavier than tellurium, r²SCAN's split-off energies were typically 5% under the measured ones (in Carrier and Wei, arXiv:cond-mat/0403409), while its gaps are usually too narrow, and its spin splittings have had only one test against measurement (Sakano et al., arXiv:1205.3005)."}, "notes": ["The bands, and so the gap, were made self-consistent with spin–orbit coupling, with no atom moved.", "The crystal has an inversion, which with time reversal keeps every level twofold, so no band's spins are split.", "Coordinates of k are in the reciprocal axes of the conventional cell."], "caution": "The crystal's structure or ground state is in some doubt; see the notes after the results.", "values": {"r²SCAN_gap_without_the_coupling_eV": 1.71, "r²SCAN_gap_with_the_coupling_eV": 1.71, "valence_top_at": "near k = (−0.5, 0.5, 0.33)", "conduction_bottom_at": "zone-boundary point k = (0, 0.5, 0)", "valence_spin_splitting_meV": 0, "valence_spin_splitting_coefficient_α_eV_Å": 0, "conduction_spin_splitting_meV": 0, "conduction_spin_splitting_coefficient_α_eV_Å": 0}, "structure": {"cell": {"a": 4.839, "b": 8.542, "c": 13.46, "alpha": 93.08, "beta": 96.93, "gamma": 92.16}, "sites": [["C", "2i", 0.0512, 0.2528, 0.1142], ["C", "2i", 0.0605, 0.1821, 0.686], ["C", "2i", 0.0584, 0.2261, 0.0102], ["C", "2i", 0.06, 0.1892, 0.788], ["C", "2i", 0.1227, 0.7152, 0.1635], ["C", "2i", 0.121, 0.7289, 0.375], ["C", "2i", 0.1178, 0.7412, 0.4856], ["C", "2i", 0.2648, 0.1672, 0.1585], ["C", "2i", 0.305, 0.6362, 0.3318], ["C", "2i", 0.3105, 0.6296, 0.2281], ["C", "2i", 0.3757, 0.1502, 0.2649], ["H", "2i", 0.0854, 0.6732, 0.8487], ["H", "2i", 0.203, 0.1066, 0.6524], ["H", "2i", 0.2013, 0.1213, 0.8342], ["H", "2i", 0.2639, 0.6365, 0.0369], ["H", "2i", 0.2749, 0.2291, 0.3141], ["H", "2i", 0.3409, 0.0306, 0.2872], ["H", "2i", 0.4502, 0.5675, 0.3764], ["H", "2i", 0.4009, 0.8205, 0.7225], ["H", "2i", 0.4579, 0.9771, 0.9153], ["O", "2i", 0.3251, 0.5337, 0.7474], ["O", "2i", 0.4627, 0.4756, 0.8994], ["N", "2i", 0.1186, 0.7061, 0.0626], ["N", "2i", 0.2588, 0.1299, 0.9909], ["N", "2i", 0.3802, 0.0963, 0.0827], ["N", "2i", 0.4822, 0.4658, 0.8081], ["F", "2i", 0.1449, 0.2641, 0.4895], ["F", "2i", 0.2373, 0.8796, 0.5274], ["F", "2i", 0.2541, 0.6269, 0.5325]], "relaxed_in": "r²SCAN+rVV10", "starting_structure": "a measured one from the Crystallography Open Database"}, "ground_state": {"method": "r²SCAN+rVV10", "program": "dft", "energy_above_hull_meV_per_atom": 373, "magnetic_order": "none"}, "notes_on_the_results": {"notes": ["Without the coupling, neither edge is a threefold level that lies clear of the other bands, so no split-off energy is given.", "The remaining notes are on the crystal's structure and ground state.", "Its volume ends 5% smaller than in the measured structure from which it began. The calculation leaves out thermal and zero-point expansion.", "In our tests on crystals of molecules, so narrow a gap in r²SCAN+rVV10 was typically 25 to 40% narrower than HSE06's, which may itself be too narrow."]}, "run_times": {"this_property": ["r²SCAN single point, 2 runs (58 atoms): 7 s (20 k-points) and 19 s (72 k-points) on 16 vCPUs (AMD EPYC).", "r²SCAN single point with band energies, 2 runs (58 atoms, 20 k-points): 22 s (bands at 78 k-points) and 33 s (bands at 44 k-points) on 16 vCPUs.", "r²SCAN+SOC single point with band energies (58 atoms, 20 k-points, with a search for the band edges over many further k-points): 23 s on 16 vCPUs (AMD EPYC).", "Together these used 28 vCPU-minutes."]}}